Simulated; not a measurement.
{"material": "amorphous SiO₂/largely crystalline HfO₂ with an oxide layer of 75% Zr and 25% P", "family": "dipole layers between amorphous silica and largely crystalline hafnia", "design": {"dopant": "P", "codopant": "Zr", "share": 75}, "added_cations_1e14_per_cm2": {"P": 1.81, "Zr": 5.44}, "method": "Learned potentials made this structure. NEP89 quenched the two films, and PET-MAD relaxed them, and then, with every mass set to 25 u, melted the middle of the stack at 5000 K, held it at 3200 K for 4.5 ps, cooled it to 1400 K in 9 ps and then to 100 K, and relaxed it. r²SCAN at 500 eV (PAW, Γ point, dipole correction) then relaxed it for up to 12 steps, towards 0.12 eV/Å. Atoms tagged 0 stayed where the potentials put them, and those tagged 2 moved as one body. The undoped stacks' and crystalline oxides' values were calculated beforehand in the DFT code, with the same PAW files. A threshold shift is the vacuum step of a blank, which is the same stack with a layer of HfO₂, less this stack's. In trials with P alone, no chain of bonds joined the silica to the hafnia in 3 of 16 cells. The shift of such a cell is that of two separate faces with the oxide between them, and not of a bonded gate stack.", "check_against_measurements": "This method missed its check: for six elements, differences between mean shifts were 0.32 V off, where 0.25 was allowed and predicting no change gives 0.44. That supports a large change's direction, and not its size. The other quantities are unchecked. No measured shift was compared for P. No measured shift was compared for Zr.", "limits": "There is no silicon channel, gate metal or fixed charge, and the layer was put at the interface by hand. The potentials have no explicit long-range electrostatics. PET-MAD's energies favour large dipoles more than r²SCAN's do, so it probably exaggerates differences between layers. The slab's free faces can set its gap. The melt's height is fixed by an assumed volume for each oxide, which the added thickness mostly repeats.", "note": "This is one small glass. Its step scatters from glass to glass by 0.6 to 1.2 V, depending on the layer, so only the mean of many is a prediction. A state's shares are as the DFT code divides it among the atoms, and another division would give other shares.", "zero_of_the_shifts": "The blank only adds HfO₂ to HfO₂, which should shift nothing, yet its vacuum step lies 0.26 ± 0.05 V from that of the stack with no layer, for an unknown cause. So the zero of these shifts is unsure by about that much, and those from the blank were mostly more negative than the measured ones. This layer's mean shift is negative from the blank and positive from the stack with no layer, so the calculation doesn't show which way it moves a threshold.", "threshold_shift_of_all_cells_V": {"mean": -0.114, "standard_error": 0.075, "cells": 125, "mean_from_the_stack_with_no_layer": 0.138}, "r2SCAN": {"vacuum_step_hafnia_less_silica_eV": -1.545, "slab_gap_eV": 4.231, "highest_filled_state_shares": {"O": 0.94, "Si": 0.01, "Hf": 0.0, "Zr": 0.01, "P": 0.04}, "lowest_empty_state_shares": {"O": 0.4, "Si": 0.0, "Hf": 0.59, "Zr": 0.0, "P": 0.0}, "threshold_shift_V": 0.547, "largest_force_left_eV_per_angstrom": 0.088, "dopants": {"P": {"effective_coordination_number": 3.88, "oxygen_bond_angstrom": 1.536, "share_of_its_oxygens_on_Si": 0.38, "share_of_its_oxygens_on_Hf": 0.0}, "Zr": {"effective_coordination_number": 5.22, "oxygen_bond_angstrom": 2.06, "share_of_its_oxygens_on_Si": 0.41, "share_of_its_oxygens_on_Hf": 0.48}}, "Si_O_Si_bridges": 40, "oxygens_on_one_Si": 16, "O_O_bonds": 0}, "structure_from_the_learned_potentials": {"cell_angstrom": [10.5, 10.5, 30.0], "elements": "O O Si Si Si Si O Si O O O Si O O O O O O O O Si Si Si Si O O O O O O O Si O O O O O O Si O Si O O O Si Si Si Si O O Si Si Si O O O Si O O O O O O Si Si Si O O O O O O Hf O O O Hf O Hf O O Hf Hf O Hf O O O O Hf O Hf Hf O O O O O O O O O O O O O O O O Hf O O Hf Hf O Hf O O O O Hf Hf Hf O Hf Hf Hf Hf O O O O O O Hf O O O O Hf Hf O O Hf O O Zr P Zr O Zr O O O O Zr O O Zr O O O Zr O O P O O O", "tags": "0100001111100111010100100100001000100110110110111110111110110001001100001121112222212221222111221122212121111112122221121212122112112221121121211111111111111111111111111", "positions_angstrom": [[1.488, 1.186, 7.186], [3.543, 0.495, 10.833], [5.208, 3.607, 6.53], [2.001, 6.512, 8.751], [0.108, 1.765, 7.88], [2.524, 10.424, 6.96], [8.645, 2.672, 11.361], [7.272, 0.718, 17.356], [3.785, 4.024, 12.684], [3.452, 2.553, 14.841], [5.066, 7.885, 16.127], [10.142, 4.735, 8.18], [2.964, 9.984, 8.479], [7.761, 8.933, 11.07], [5.375, 9.488, 9.971], [7.362, 0.77, 19.001], [0.076, 7.246, 5.386], [10.372, 8.133, 11.097], [6.92, 10.474, 6.398], [8.514, 6.846, 12.516], [5.449, 0.636, 6.732], [6.545, 5.991, 6.672], [5.201, 4.263, 11.96], [3.738, 6.014, 6.395], [5.057, 3.62, 8.146], [6.876, 3.67, 9.72], [7.717, 6.801, 5.916], [5.443, 2.107, 6.053], [2.614, 6.814, 5.562], [1.752, 9.341, 6.028], [2.205, 7.152, 10.192], [5.653, 4.68, 9.21], [9.348, 0.839, 7.371], [1.266, 7.563, 7.755], [7.132, 0.924, 10.274], [9.539, 5.99, 7.36], [3.376, 6.123, 7.98], [2.325, 7.776, 16.828], [0.642, 4.874, 12.881], [9.103, 8.836, 6.501], [0.732, 7.978, 16.861], [0.101, 1.997, 9.542], [10.342, 3.314, 7.4], [5.925, 2.785, 11.831], [7.126, 2.463, 10.769], [9.23, 7.217, 6.316], [3.288, 4.047, 14.206], [8.96, 8.286, 11.946], [4.776, 4.961, 10.511], [9.377, 4.358, 9.549], [9.94, 3.182, 10.525], [4.172, 0.146, 9.357], [3.312, 10.159, 12.287], [9.873, 4.875, 13.918], [1.202, 6.343, 12.465], [2.269, 8.905, 12.066], [1.374, 7.669, 11.49], [7.96, 9.428, 8.596], [0.456, 3.845, 11.637], [9.302, 9.281, 13.174], [6.523, 4.466, 6.104], [3.907, 4.44, 5.967], [3.986, 0.092, 6.212], [6.999, 9.807, 9.944], [1.427, 7.761, 6.138], [8.323, 10.082, 7.169], [6.136, 5.286, 12.735], [4.576, 9.648, 13.172], [5.176, 6.732, 6.205], [1.083, 5.178, 8.791], [6.45, 5.825, 8.322], [5.37, 0.556, 8.352], [7.409, 2.074, 20.587], [3.675, 5.954, 18.893], [7.44, 4.31, 22.791], [3.91, 5.227, 15.07], [5.553, 9.785, 19.274], [9.152, 5.768, 20.928], [7.441, 8.091, 24.17], [0.446, 6.844, 22.589], [3.941, 4.316, 22.801], [5.691, 5.426, 23.075], [3.939, 8.094, 24.176], [9.233, 8.302, 20.47], [5.691, 0.182, 23.083], [0.441, 4.315, 22.801], [9.19, 1.545, 24.563], [2.207, 2.992, 20.747], [2.19, 1.55, 24.57], [3.94, 2.846, 24.194], [5.691, 1.547, 24.561], [0.397, 7.046, 20.476], [7.487, 7.175, 20.408], [2.182, 0.442, 20.959], [2.191, 9.242, 24.607], [2.191, 3.994, 24.614], [3.474, 0.177, 15.498], [5.678, 0.49, 20.928], [9.187, 3.99, 24.612], [0.444, 9.569, 22.791], [3.933, 1.596, 22.608], [5.719, 8.261, 20.678], [2.189, 6.799, 24.554], [3.847, 0.579, 19.029], [7.439, 1.592, 22.605], [7.349, 3.476, 19.013], [2.077, 8.271, 20.603], [5.691, 5.761, 20.777], [7.694, 6.072, 18.74], [5.661, 4.557, 19.141], [0.439, 5.748, 19.019], [3.929, 6.845, 22.59], [9.243, 9.849, 19.125], [0.443, 8.092, 24.175], [5.693, 9.238, 24.602], [2.191, 0.188, 23.088], [7.441, 9.565, 22.784], [9.206, 3.023, 20.685], [5.62, 5.671, 17.363], [3.939, 9.569, 22.791], [2.237, 9.804, 19.288], [0.44, 2.845, 24.195], [3.953, 1.97, 20.508], [9.192, 6.795, 24.542], [0.453, 1.889, 20.488], [9.191, 5.426, 23.074], [2.19, 5.432, 23.079], [3.898, 7.174, 20.48], [5.662, 3.06, 20.808], [5.694, 3.992, 24.613], [3.99, 3.415, 18.946], [2.092, 4.808, 17.057], [5.689, 6.798, 24.541], [0.442, 1.597, 22.608], [7.441, 2.843, 24.191], [5.881, 10.409, 17.192], [9.15, 0.47, 20.86], [9.189, 9.235, 24.6], [0.503, 3.22, 18.955], [6.862, 7.245, 16.904], [9.192, 0.182, 23.084], [7.714, 6.297, 15.473], [7.439, 6.838, 22.587], [2.141, 4.45, 19.206], [7.315, 8.6, 18.672], [1.22, 1.462, 15.275], [3.704, 6.289, 16.756], [7.329, 2.05, 14.953], [5.298, 9.746, 15.077], [0.205, 9.148, 15.908], [0.334, 4.748, 15.994], [3.942, 8.6, 18.951], [0.492, 0.43, 19.022], [9.414, 4.112, 17.064], [6.198, 1.091, 14.552], [7.829, 5.443, 13.751], [2.561, 0.797, 13.231], [7.216, 2.126, 16.55], [9.113, 9.887, 15.01], [10.491, 6.633, 16.356], [7.275, 3.449, 14.427], [7.32, 9.008, 15.395], [9.229, 4.435, 19.062], [8.67, 1.367, 14.66], [1.662, 4.312, 14.076], [2.586, 1.211, 14.768], [2.192, 5.72, 20.942], [0.397, 8.466, 18.46], [8.707, 10.481, 17.157]]}, "structure_after_r2SCAN": {"cell_angstrom": [10.5, 10.5, 30.0], "elements": "O O Si Si Si Si O Si O O O Si O O O O O O O O Si Si Si Si O O O O O O O Si O O O O O O Si O Si O O O Si Si Si Si O O Si Si Si O O O Si O O O O O O Si Si Si O O O O O O Hf O O O Hf O Hf O O Hf Hf O Hf O O O O Hf O Hf Hf O O O O O O O O O O O O O O O O Hf O O Hf Hf O Hf O O O O Hf Hf Hf O Hf Hf Hf Hf O O O O O O Hf O O O O Hf Hf O O Hf O O Zr P Zr O Zr O O O O Zr O O Zr O O O Zr O O P O O O", "tags": "0100001111100111010100100100001000100110110110111110111110110001001100001121112222212221222111221122212121111112122221121212122112112221121121211111111111111111111111111", "positions_angstrom": [[1.488, 1.186, 7.186], [3.512, 0.563, 10.79], [5.208, 3.607, 6.53], [2.001, 6.512, 8.751], [0.108, 1.765, 7.88], [2.524, 10.424, 6.96], [8.609, 2.691, 11.358], [7.159, 0.941, 17.126], [3.671, 4.04, 12.602], [3.41, 2.628, 14.777], [4.973, 8.046, 15.968], [10.142, 4.735, 8.18], [2.964, 9.984, 8.479], [7.729, 9.0, 11.06], [5.353, 9.504, 9.978], [7.219, 1.069, 18.755], [0.076, 7.246, 5.386], [10.349, 8.174, 10.965], [6.92, 10.474, 6.398], [8.478, 6.811, 12.273], [5.449, 0.636, 6.732], [6.545, 5.991, 6.672], [5.092, 4.279, 11.895], [3.738, 6.014, 6.395], [5.057, 3.62, 8.146], [6.884, 3.711, 9.73], [7.717, 6.801, 5.916], [5.443, 2.107, 6.053], [2.614, 6.814, 5.562], [1.752, 9.341, 6.028], [2.22, 7.177, 10.178], [5.653, 4.68, 9.21], [9.348, 0.839, 7.371], [1.266, 7.563, 7.755], [7.101, 0.961, 10.241], [9.539, 5.99, 7.36], [3.376, 6.123, 7.98], [2.19, 7.917, 16.665], [0.591, 4.94, 12.807], [9.103, 8.836, 6.501], [0.612, 8.179, 16.704], [0.074, 1.996, 9.543], [10.342, 3.314, 7.4], [5.84, 2.811, 11.776], [7.088, 2.487, 10.764], [9.23, 7.217, 6.316], [3.2, 4.109, 14.133], [8.948, 8.282, 11.83], [4.694, 4.956, 10.444], [9.356, 4.363, 9.535], [9.907, 3.184, 10.51], [4.172, 0.146, 9.357], [3.229, 10.236, 12.221], [9.801, 4.985, 13.81], [1.148, 6.416, 12.413], [2.181, 8.989, 12.011], [1.339, 7.726, 11.423], [7.96, 9.428, 8.596], [0.429, 3.878, 11.596], [9.307, 9.191, 13.117], [6.523, 4.466, 6.104], [3.907, 4.44, 5.967], [3.986, 0.092, 6.212], [6.974, 9.842, 9.916], [1.427, 7.761, 6.138], [8.323, 10.082, 7.169], [5.991, 5.355, 12.646], [4.503, 9.699, 13.062], [5.176, 6.732, 6.205], [1.083, 5.178, 8.791], [6.45, 5.825, 8.322], [5.37, 0.556, 8.352], [7.198, 2.374, 20.347], [3.523, 6.189, 18.697], [7.234, 4.641, 22.554], [3.851, 5.311, 14.944], [5.367, 10.052, 19.037], [8.948, 6.065, 20.701], [7.234, 8.422, 23.933], [0.239, 7.176, 22.352], [3.734, 4.647, 22.564], [5.485, 5.758, 22.838], [3.732, 8.425, 23.939], [9.055, 8.598, 20.289], [5.484, 0.514, 22.846], [0.234, 4.646, 22.564], [8.984, 1.876, 24.326], [1.996, 3.287, 20.536], [1.983, 1.881, 24.334], [3.734, 3.177, 23.957], [5.484, 1.878, 24.324], [0.215, 7.337, 20.24], [7.308, 7.468, 20.174], [2.001, 0.748, 20.718], [1.984, 9.573, 24.37], [1.984, 4.326, 24.377], [3.447, 0.247, 15.393], [5.497, 0.793, 20.673], [8.98, 4.322, 24.375], [0.237, 9.9, 22.554], [3.726, 1.928, 22.371], [5.522, 8.559, 20.459], [1.983, 7.131, 24.317], [3.658, 0.844, 18.783], [7.233, 1.924, 22.368], [7.127, 3.788, 18.802], [1.893, 8.575, 20.382], [5.523, 6.063, 20.544], [7.658, 6.417, 18.467], [5.391, 4.788, 18.967], [0.247, 6.016, 18.797], [3.722, 7.176, 22.353], [9.052, 10.114, 18.942], [0.236, 8.423, 23.938], [5.486, 9.569, 24.365], [1.984, 0.519, 22.851], [7.234, 9.896, 22.547], [9.002, 3.318, 20.454], [5.5, 5.871, 17.21], [3.732, 9.9, 22.554], [2.049, 10.086, 19.053], [0.234, 3.176, 23.958], [3.729, 2.232, 20.266], [8.985, 7.126, 24.306], [0.244, 2.175, 20.249], [8.984, 5.757, 22.838], [1.984, 5.763, 22.842], [3.709, 7.474, 20.248], [5.429, 3.347, 20.596], [5.487, 4.323, 24.376], [3.756, 3.644, 18.711], [1.933, 5.049, 16.873], [5.482, 7.129, 24.304], [0.236, 1.928, 22.371], [7.234, 3.174, 23.954], [5.766, 10.645, 16.957], [8.94, 0.777, 20.641], [8.983, 9.567, 24.364], [0.308, 3.485, 18.722], [6.81, 7.387, 16.698], [8.986, 0.513, 22.847], [7.552, 6.344, 15.267], [7.232, 7.17, 22.35], [1.929, 4.723, 19.0], [7.141, 8.887, 18.507], [1.197, 1.526, 15.239], [3.606, 6.472, 16.557], [7.355, 2.121, 14.682], [5.255, 9.839, 14.924], [0.182, 9.396, 15.765], [0.168, 4.996, 15.847], [3.756, 8.872, 18.723], [0.293, 0.687, 18.813], [9.221, 4.351, 16.864], [6.266, 1.11, 14.299], [7.732, 5.498, 13.56], [2.502, 0.89, 13.159], [7.176, 2.308, 16.256], [9.057, 9.99, 14.869], [10.276, 6.897, 16.187], [7.284, 3.486, 14.088], [7.282, 9.054, 15.301], [9.023, 4.719, 18.848], [8.719, 1.468, 14.438], [1.58, 4.389, 14.022], [2.544, 1.288, 14.701], [1.988, 6.032, 20.709], [0.235, 8.695, 18.278], [8.574, 10.67, 16.948]]}, "run_times": ["melt and quench of 2 cells with the learned potential PET-MAD, 64 runs (169 atoms): 2,249 to 5,240 s each on 4 vCPUs (AMD EPYC, Intel Xeon).", "r²SCAN relaxation, 126 runs (169 atoms): 118 to 813 s each on 16 vCPUs (AMD EPYC, Intel Xeon).", "HSE06 single point, 3 runs (169 atoms): 500 to 731 s each on 16 vCPUs (AMD EPYC)."]}